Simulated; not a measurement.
{"formula": "Ni3GeS4", "space_group": "C2", "property": "surface energy and band edges", "of": {"face": "(0 0 1)", "terminations": ["half a plane of Ni, with S at 0.57 Å beneath it as cut", "half a plane of Ni, with S at 0.57 Å beneath it as cut"]}, "method": {"name": "r²SCAN on a slab", "program": "dft"}, "notes": ["The cut leaves half of one plane on each side, and a face that ends in a whole plane can have very different values.", "The cut breaks 13.8 Ni–S (2.20 to 2.25 Å) bonds per nm², for the two new faces together.", "The slab's two sides end in the same planes, but their atoms may lie differently, so its energy and stress are their means, and any pair of numbers has one for each.", "The slab is bare and stoichiometric. A learned potential (PET-OMat) chose its cut and starting positions, from which r²SCAN relaxed it, with its middle held.", "The remaining notes are on the crystal's structure and ground state.", "r²SCAN's large moments can open a gap in a chalcogenide or pnictide of Fe, Co or Ni that is really a metal, as FeSe is, though a real gap may also be over twice as wide.", "r²SCAN can choose the wrong magnetic order, or give one to a crystal that really has none."], "caution": "Some of these results are doubtful; see the notes after them.", "values": {"mean_surface_energy_J_per_m2": null, "ionisation_energy_eV": null, "electron_affinity_eV": null}, "structure": {"cell": {"a": 11.519, "b": 5.032, "c": 5.165, "beta": 114.03}, "sites": [["Ni", "2a", 0, 0, 0], ["Ni", "4c", 0.2476, 0.4577, 0.2177], ["Ge", "2b", 0, 0.4581, 0.5], ["S", "4c", 0.1174, 0.7131, 0.8791], ["S", "4c", 0.1372, 0.2006, 0.3948]], "relaxed_in": "r²SCAN", "starting_structure": "a calculated one from the Open Quantum Materials Database", "slab": {"atoms": 64, "thickness_A": 18.9, "surface_cell": {"a": 6.29, "b": 9.49, "gamma": 103.7}}}, "ground_state": {"method": "r²SCAN", "program": "dft", "energy_above_hull_meV_per_atom": 54, "magnetic_order": "antiferromagnetic"}, "notes_on_the_results": {"notes": ["The slab, or the cell that it's set against, may not have kept the crystal's state of spins and orbitals. More than 3.5 Å below the face, neighbouring atoms move 0.5 Å against each other as the slab relaxes, so it may no longer be a piece of this crystal. So its figures are unreliable, and none is given as a value.", "The remaining notes are on the crystal's structure and ground state.", "The crystal's relaxation began in space group I-42m with 8 atoms in the primitive cell, and didn't keep that symmetry.", "Against the structure on which the magnetic orders were first compared, the lowest one's relaxation strains the crystal by up to 2.9% and shifts atoms by up to 0.19 Å."], "on_the_method": {"known_error": "None applies, since it gives no value."}}, "run_times": {"this_property": ["The learned potential PET-OMat, first guess at the structure, which DFT may not use (16 atoms): 10 s on 4 vCPUs (AMD EPYC).", "The learned potential PET-OMat, screening and relaxations of candidate slabs, 3 runs (at most 96 atoms): from 1.7 min (1 face) to 7.0 min (15 faces) on 16 vCPUs (AMD EPYC), summing to 10 min.", "r²SCAN single point, 22 runs (spin-polarised): from 11 s (16 atoms, 120 k-points) to 25 min (96 atoms, 54 k-points, cell with vacuum) on 16 vCPUs, summing to 2.4 h.", "r²SCAN relaxation in a fixed cell, 13 runs (spin-polarised, cell with vacuum): from 78 s (48 atoms, 32 k-points, 2 steps) to 20 min (96 atoms, 18 k-points, 14 steps) on 16 vCPUs, summing to 93 min.", "HSE06 single point with band energies (16 atoms, 30 k-points, bands at 7 k-points, spin-polarised): 38 s on 16 vCPUs (AMD EPYC).", "r²SCAN single point with band energies (16 atoms, 30 k-points, bands at 1 k-point, spin-polarised): 28 s on 4 vCPUs (Intel Xeon).", "r²SCAN single point with band energies (16 atoms, 81 k-points, bands at 1 k-point, spin-polarised): 13 s on 16 vCPUs (Intel Xeon).", "HSE06 single point (64 atoms, 8 k-points, spin-polarised, cell with vacuum): 26 min on 32 vCPUs (Intel Xeon).", "HSE06 single point (48 atoms, 8 k-points, spin-polarised, cell with vacuum): 23 min on 16 vCPUs (Intel Xeon).", "Together these used 87 vCPU-hours.", "These runs were for 5 cuts of its faces together."]}}